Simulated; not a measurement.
{"formula": "PdP2O6", "space_group": "C2/c", "property": "phonon spectrum", "method": {"name": "harmonic phonons by finite displacements in r²SCAN", "program": "Our DFT code for the forces and phonopy 4.13 for the dynamical matrices, with our own scripts for the force constants, their interpolation and the sums", "known_error": "In our tests of r²SCAN, 11 of 136 crystals with a measured structure had an imaginary mode, and in 7 crystals whose lowest mode was at 20i to 73i cm⁻¹, VASP's lay within 9 cm⁻¹ of it. Those tests had phonopy's usual interpolation, and not this one, which hasn't been tested against measurement. It's least sure for the softest sound waves, which it can make too stiff or too soft, above all in layers, chains or molecules."}, "notes": ["The force constants are from frozen waves at 6 distinct wavevectors, on a superlattice that is at least 9 Å across.", "The LO–TO splitting is from Born charges and ε∞ found by perturbation theory in our DFT code with r²SCAN.", "The optical frequencies at Γ are without the shift of the longitudinal modes.", "The zone's boundary is listed only where a wave doubles the cell.", "A negative frequency is an imaginary one.", "Wavevectors q are in the reciprocal axes of the conventional cell. After ≡ comes the shortest equivalent one.", "The remaining notes are on the crystal's structure and ground state.", "In our tests on compounds of Rh, Ir, Pd, Pt or Au with oxygen or a halogen, the gap in r²SCAN was typically 30 to 50% narrower than HSE06's, which may itself be too wide."], "caution": "Some of these results are doubtful; see the notes after them.", "structure": {"cell": {"a": 8.902, "b": 12.071, "c": 4.596, "beta": 96.81}, "sites": [["Pd", "4e", 0, 0.2265, 0.25], ["P", "8f", 0.2315, 0.4235, 0.4433], ["O", "8f", 0.1053, 0.107, 0.4964], ["O", "8f", 0.1127, 0.3419, 0.5023], ["O", "8f", 0.1995, 0.4648, 0.1139]], "relaxed_in": "r²SCAN", "starting_structure": "a calculated one from the Alexandria database"}, "values": {"has_imaginary_modes": true, "most_imaginary_frequency_cm-1": -19, "most_imaginary_at": "Γ", "highest_frequency_cm-1": 1316, "optical_frequencies_at_gamma_cm-1": [-19, 55, 88, 120, 132, 139, 147, 165, 176, 179, 197, 212, 243, 257, 274, 294, 295, 353, 354, 365, 372, 389, 420, 433, 441, 447, 450, 496, 501, 513, 525, 605, 605, 611, 629, 654, 670, 770, 771, 921, 921, 1041, 1042, 1069, 1069, 1154, 1168, 1182, 1200, 1205, 1289], "highest_longitudinal_frequency_at_gamma_cm-1": 1305, "frequencies_at_zone_boundary_cm-1": {"q = (1, 0, 0) ≡ (0, 1, 0)": [16, 62, 62, 82, 95, 109, 125, 128, 135, 148, 157, 168, 206, 214, 218, 240, 243, 246, 252, 261, 358, 360, 381, 385, 411, 425, 436, 439, 450, 451, 499, 512, 514, 524, 589, 606, 611, 632, 663, 671, 770, 777, 921, 922, 1050, 1068, 1071, 1149, 1166, 1179, 1186, 1202, 1203, 1316], "q = (1/2, 1/2, 1/2)": [25, 49, 66, 79, 93, 119, 125, 133, 154, 157, 167, 190, 200, 210, 254, 261, 285, 298, 309, 310, 320, 324, 393, 398, 408, 408, 430, 442, 446, 455, 481, 485, 493, 505, 582, 586, 606, 608, 739, 740, 745, 747, 998, 1006, 1006, 1056, 1111, 1116, 1117, 1142, 1186, 1188, 1207, 1276], "q = (1/2, 1/2, 0)": [39, 48, 61, 68, 74, 108, 115, 117, 124, 140, 171, 183, 197, 199, 217, 237, 238, 252, 282, 286, 353, 358, 378, 378, 416, 418, 435, 436, 448, 450, 496, 498, 521, 524, 609, 610, 614, 620, 664, 668, 772, 773, 921, 921, 1065, 1065, 1069, 1071, 1153, 1161, 1199, 1200, 1280, 1296], "q = (1, 0, 1/2) ≡ (0, 1, 1/2)": [39, 39, 83, 83, 91, 91, 110, 110, 136, 136, 148, 148, 197, 197, 288, 288, 304, 304, 316, 316, 336, 336, 392, 392, 401, 401, 439, 439, 448, 448, 482, 482, 491, 491, 591, 591, 599, 599, 741, 741, 746, 746, 1004, 1004, 1020, 1020, 1114, 1114, 1119, 1119, 1196, 1196, 1250, 1250], "q = (0, 0, 1/2)": [58, 58, 98, 98, 121, 121, 140, 140, 170, 170, 190, 190, 219, 219, 249, 249, 261, 261, 289, 289, 316, 316, 407, 407, 408, 408, 435, 435, 452, 452, 483, 483, 498, 498, 596, 596, 600, 600, 738, 738, 745, 745, 1001, 1001, 1031, 1031, 1116, 1116, 1120, 1120, 1200, 1200, 1242, 1242]}, "dispersion_cm-1": {"(ζ, 0, 0)": {"ζ = 0": [-19, 0, 0, 0, 55, 88, 120, 132, 140, 147, 165, 176, 179, 199, 214, 243, 257, 282, 294, 295, 353, 354, 372, 375, 396, 420, 433, 441, 447, 450, 497, 501, 513, 525, 605, 605, 614, 629, 660, 670, 770, 771, 921, 921, 1041, 1042, 1069, 1069, 1154, 1168, 1200, 1205, 1289, 1304], "ζ = 1/2*": [35, 57, 60, 74, 84, 107, 116, 119, 132, 136, 159, 167, 193, 199, 214, 247, 254, 264, 274, 274, 353, 359, 374, 386, 421, 423, 423, 439, 445, 448, 500, 501, 515, 520, 607, 608, 616, 618, 665, 668, 770, 774, 921, 921, 1044, 1067, 1069, 1085, 1151, 1162, 1196, 1207, 1268, 1308], "ζ = 1": [16, 62, 62, 82, 95, 109, 125, 128, 135, 148, 157, 168, 206, 214, 218, 240, 243, 246, 252, 261, 358, 360, 381, 385, 411, 425, 436, 439, 450, 451, 499, 512, 514, 524, 589, 606, 611, 632, 663, 671, 770, 777, 921, 922, 1050, 1068, 1071, 1149, 1166, 1179, 1186, 1202, 1203, 1316]}, "(0, ζ, 0)": {"ζ = 0": [-19, 0, 0, 0, 55, 88, 120, 132, 139, 148, 165, 176, 179, 197, 212, 243, 257, 274, 295, 297, 353, 355, 365, 372, 389, 420, 439, 441, 447, 465, 496, 501, 513, 528, 605, 611, 616, 629, 654, 670, 771, 777, 921, 921, 1041, 1068, 1069, 1154, 1168, 1182, 1197, 1200, 1205, 1294], "ζ = 1/2*": [8, 53, 66, 73, 79, 86, 117, 123, 134, 145, 159, 172, 183, 209, 214, 242, 249, 264, 278, 280, 356, 356, 372, 378, 403, 427, 430, 441, 449, 464, 494, 503, 516, 529, 594, 610, 613, 631, 659, 670, 771, 777, 921, 922, 1046, 1068, 1070, 1151, 1166, 1183, 1193, 1198, 1202, 1305], "ζ = 1": [16, 62, 62, 82, 95, 109, 125, 128, 135, 148, 157, 168, 206, 214, 218, 240, 243, 246, 252, 261, 358, 360, 381, 385, 411, 425, 436, 439, 450, 451, 499, 512, 514, 524, 589, 606, 611, 632, 663, 671, 770, 777, 921, 922, 1050, 1068, 1071, 1149, 1166, 1179, 1186, 1202, 1203, 1316]}, "(0, 0, ζ)": {"ζ = 0": [-19, 0, 0, 0, 55, 88, 120, 132, 139, 147, 165, 176, 179, 197, 214, 243, 257, 274, 294, 295, 353, 354, 365, 372, 393, 420, 433, 441, 447, 450, 501, 513, 525, 533, 605, 605, 624, 629, 668, 670, 770, 771, 921, 1020, 1041, 1042, 1069, 1069, 1157, 1168, 1200, 1205, 1209, 1289], "ζ = 1/4*": [45, 57, 63, 71, 100, 108, 123, 145, 167, 168, 172, 182, 183, 207, 238, 250, 259, 278, 280, 299, 329, 337, 351, 366, 414, 430, 435, 441, 450, 451, 496, 513, 517, 521, 585, 587, 617, 626, 680, 700, 770, 772, 951, 1021, 1034, 1044, 1080, 1081, 1145, 1155, 1199, 1202, 1218, 1273], "ζ = 1/2": [58, 58, 98, 98, 121, 121, 140, 140, 170, 170, 190, 190, 219, 219, 249, 249, 261, 261, 289, 289, 316, 316, 407, 407, 408, 408, 435, 435, 452, 452, 483, 483, 498, 498, 596, 596, 600, 600, 738, 738, 745, 745, 1001, 1001, 1031, 1031, 1116, 1116, 1120, 1120, 1200, 1200, 1242, 1242]}}, "density_of_states": {"bin_width_cm-1": 100, "percent_of_modes": [9, 15, 12, 9, 14, 7, 7, 5, 0, 3, 6, 8, 5, 0], "percent_imaginary": "<0.1"}, "mean_frequency_cm-1": null, "zero_point_energy_meV_per_atom": null, "vibrational_entropy_J_per_K_mol_atoms": null, "isochoric_heat_capacity_J_per_K_mol_atoms": null}, "ground_state": {"method": "r²SCAN", "program": "our DFT code", "energy_above_hull_meV_per_atom": 29, "magnetic_order": "none"}, "notes_on_the_results": {"notes": ["For the interpolation, each force constant, apart from the dipoles' part, which is summed by Ewald's method, is shared among its pair's periodic images, with weights that fall as the seventh power of their distance, and the shares are then adjusted to meet Born and Huang's conditions of rotational invariance and zero stress. That leaves the modes at the superlattice's own wavevectors as they were calculated.", "There are imaginary modes at 1 of the 6 wavevectors that were calculated. The lowest calculated mode is 19i cm⁻¹ at Γ. It has 63% of its kinetic energy on O and 34% on Pd. O moves furthest. So the crystal would probably distort at 0 K, unless zero-point motion prevents it. Heat can make such a structure stable, which harmonic phonons can't show.", "The sums over the modes don't count as values, since they need every mode to be real. With every imaginary mode taken as a real one of the same size, the sums over the zone give a mean frequency of 521 cm⁻¹, a zero-point energy of 96.9 meV per atom, and at 298 K an entropy of 16.6 and a heat capacity of 15.6 J/(K·mol of atoms). The lowest gap in the spectrum runs from 465 to 475 cm⁻¹.", "The dispersion's lines are in the reciprocal axes of the conventional cell, and run from Γ up to the wave that doubles the primitive cell. A point with * is interpolated, which is least sure for the lowest branches, and can make a real mode imaginary, or an imaginary one real. At ζ = 0 the longitudinal modes have their shift for that direction. On a superlattice under 10 Å across, a low mode with * can be off by half or more, as one was in our test of HfVGe.", "The remaining notes are on the crystal's structure and ground state.", "The crystal lies 29 meV per atom above another structure of this formula, a measured one (COD 1530535) in space group Pmna."]}, "run_times": {"this_property": ["Our DFT code, r²SCAN single point (18 atoms, 128 k-points): 47 s on 4 vCPUs (Intel Xeon).", "Our DFT code, r²SCAN single point, 124 runs: from 11 s (18 atoms, 128 k-points) to 84 s (36 atoms, 64 k-points) on 16 vCPUs, summing to 72 min.", "Our DFT code, r²SCAN DFPT permittivity and Born charges with their ground state (18 atoms, 72 k-points, further k-points of its own for the field's response): 31 s on 16 vCPUs (Intel Xeon).", "phonopy, phonon spectrum and thermal properties from given force constants (18 atoms): 6 s on 4 vCPUs (AMD EPYC).", "phonopy, phonon spectrum and thermal properties from given force constants (18 atoms): 57 s on 1 vCPU (Intel Xeon).", "phonopy, phonon density of states from given force constants (18 atoms): 17 s on 1 vCPU (Intel Xeon).", "phonopy, phonon dispersion from given force constants (18 atoms): 1 s on 1 vCPU (Intel Xeon).", "Together these used 19 vCPU-hours."]}}